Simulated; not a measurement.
{"formula": "ScHfPt4Ga2", "space_group": "P-6m2", "property": "optical response and colour of a metal", "method": {"name": "r²SCAN", "program": "dft", "known_error": "In our tests on 21 metals, its reflectance near 633 nm missed the measured one by 4 percentage points in the median, but by 19 to 28 in copper, TiN and AuAl₂, and in an earlier test by 38 in VN."}, "notes": ["The spectrum is that of independent particles, without local fields or spin–orbit coupling. The free electrons' damping isn't calculated, but taken as 0.1 eV. The transitions between bands are smeared by 0.1 eV, and their lifetimes, which would smooth peaks and dips, are left out.", "A reflectance is a flat surface's at normal incidence, and the colour is that of its mirror reflection in daylight. They and ε are means over polarisations. The film is free-standing and has that mean ε, and the sunlight is AM1.5G. The sphere is far smaller than the wavelength, and a value for a range is a mean over photon energy. The dip is the lowest clear local minimum from 390 to 750 nm, and its place is only rough.", "The lowest plasmon is taken as the first energy at which ε₁ rises through zero with an ε₂ under 2, or under 5 if that zero is sharp. The strongest peak of energy loss can lie far higher. Over 8 eV ε₁ often grazes zero, so the plasmon can be many eV wide, and another zero could have counted. Its energy hasn't been tested against measurement."], "values": {"unscreened_plasma_energy_of_free_electrons_eV": 4.66, "least_unscreened_plasma_energy_over_polarisations_eV": 2.82, "polarisation_of_plasmon_and_onset": "across c", "lowest_plasmon_eV": 14.03, "interband_onset_eV": null, "reflectance_percent": {"450 nm": 40, "550 nm": 38, "633 nm": 47, "650 nm": 48}, "permittivity_at_633_nm": {"ε1": 3.7, "ε2": 14}, "dip_in_reflectance": {"wavelength_nm": 530, "reflectance_percent": 37}, "interband_ε2": {"0.5 eV": 58, "0.75 eV": 38, "1 eV": 18, "1.25 eV": 13, "1.5 eV": 15, "2 eV": 14, "3 eV": 16, "5 eV": 8.5}, "colour_CIELAB": {"L*": 70, "a*": 7, "b*": 1, "C*": 7}, "sunlight_absorbed_by_an_opaque_piece_percent": 47, "daylight_through_a_10_nm_film_percent": 36, "width_of_hyperbolic_range_eV": 0.0, "absorption_of_a_small_sphere_in_water_um2_per_um3": {"400 to 700 nm": 14, "700 to 1350 nm": 6.8}, "mean_interband_ε2_from_800_to_2500_nm": 26}, "structure": {"cell": {"a": 4.264, "c": 8.654}, "sites": [["Sc", "1a", 0, 0, 0], ["Hf", "1d", "1/3", "2/3", 0.5], ["Pt", "2g", 0, 0, 0.3415], ["Pt", "2h", "1/3", "2/3", 0.1642], ["Ga", "2i", "2/3", "1/3", 0.2394]], "relaxed_in": "r²SCAN", "starting_structure": "a calculated one from the Open Quantum Materials Database"}, "ground_state": {"method": "r²SCAN", "program": "dft", "energy_above_hull_meV_per_atom": 11, "magnetic_order": "none"}, "notes_on_the_results": {"notes": ["The free electrons' plasma energy is 4.66 eV (5.3 across c and 2.8 along c). The plasmon is given for light polarised across c, where the crystal conducts best. That polarisation's ε₁ first rises through zero at 2.11 eV, but with an ε₂ of 9.9 that is too damped to count as a plasmon. The lowest zero that is sharp, or has little loss, is the plasmon at 14.03 eV.", "Up to 8 eV, the mean ε₂ of the transitions between bands has a local peak of 16 at 3.1 eV. For light polarised across c, the ε₂ of the transitions between bands is already over 1 at 0.3 eV, the lowest energy that is looked at, so no onset is given. A clear window, in which it stays under 1 just above the plasmon, is looked for only where the plasmon lies under 5 eV.", "At 633 nm, by axis, ε is −1.4 + 11i across c and 14 + 20i along c.", "Between 0.5 and 5 eV, a small sphere of it in water absorbs with its most prominent peak at 2.18 eV, where its cross-section for each volume is 17 μm² per μm³ and ε is 0.90 + 9.2i for the polarisation that absorbs most. By 5 eV that cross-section has risen further, to 53. The sphere's plasmon needs ε₁ near −3.5 and a small ε₂.", "From 1.09 eV to 2.11 eV, ε₁ is negative for one polarisation and positive for another, and that is the widest of several such stretches. But to count as hyperbolic it has to be larger in size than ε₂ in both, and no such range is 0.05 eV wide. Within that stretch it comes nearest at 1.24 eV, where ε is −13 + 18i across c and 6.3 + 8.7i along c."]}, "run_times": {"this_property": ["r²SCAN single point with independent-particle optics (8 atoms, 500 k-points, 140 bands, k·p interpolation between the k-points): 87 s on 4 vCPUs (AMD EPYC)."]}}